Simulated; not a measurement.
{"formula": "Sc2Co12B7", "space_group": "P-6", "property": "magnetic ground state among collinear orders", "method": {"name": "r²SCAN", "program": "dft", "known_error": "On metals of V to Ni other than oxides and halides in our tests, it told rightly whether a magnet has a net moment or is an antiferromagnet in 82 of 96, made strong magnets' net moments 14% too large on average, and gave moments to 13 of 22 that have no magnetic order. Its competing phases and elements may have used any of our builds. Put on one zero, their energies agreed within 0.13 meV per atom in nine of ten, but about one magnetic run in fifty ended in another state."}, "notes": ["The moments are spins alone, and a site's is that within a sphere whose radius is about 0.4 of its atom's shortest bond.", "A label such as Co1 counts that element's sites, in the structure's order.", "r²SCAN puts the magnetic metals Cr, Fe and Co too low in energy beside many of their compounds, so one that has been made can seem unstable, most of all where that element is among its competing phases.", "Plain r²SCAN's moments in the antiferromagnetic metals that we tested were about right where the measured ones are large, but 1 to 2 μB too high where those are about 2 μB or less. Plain r²SCAN also gives moments, small or large, to many metals that have no magnetic order."], "caution": "Some of these results are doubtful; see the notes after them.", "values": {"magnetic_order": "antiferromagnetic", "kind_of_order_is_decided_in_this_method": false, "net_moment_μB_per_formula_unit": 0.0, "site_moments_μB": {"Co1": [0.07, -0.07, 0.02, -0.02], "Co2": [0.19, -0.19, 0.16, -0.16, 0.04, -0.04], "Co3": [0.25, -0.25, 0.23, -0.23, 0.09, -0.09], "Co4": [0.92, -0.92, 0.87, -0.87], "B1": [0.04, -0.04]}, "list_of_orders": [{"order": "the ground state's order (spins opposed in none of the Co3–Co3 pairs at 3.33 Å, all of the Co3–Co4 pairs at 3.61 Å and all of the Co3–Co3 pairs at 5.03 Å)", "energy_meV_per_magnetic_atom": -2.8}, {"order": "parallel spins (0.9 μB on only half of the Co)", "energy_meV_per_magnetic_atom": 0}, {"order": "spins opposed in all of the Co3–Co3 pairs at 3.33 Å and none of the Co3–Co4 pairs at 3.61 Å (0.4 to 0.7 μB on only 2/3 of the Co)", "energy_meV_per_magnetic_atom": 13.0}]}, "structure": {"cell": {"a": 8.257, "c": 3.33}, "sites": [["Sc", "1a", 0, 0, 0], ["Sc", "1d", "1/3", "2/3", 0.5], ["Co", "3j", 0.0933, 0.3912, 0], ["Co", "3j", 0.3913, 0.217, 0], ["Co", "3k", 0.0576, 0.7696, 0.5], ["Co", "3k", 0.5478, 0.1213, 0.5], ["B", "1e", "2/3", "1/3", 0], ["B", "3j", 0.0789, 0.6319, 0], ["B", "3k", 0.2699, 0.0489, 0.5]], "relaxed_in": "r²SCAN", "starting_structure": "a calculated one from the Alexandria database"}, "ground_state": {"method": "r²SCAN", "program": "dft", "energy_above_hull_meV_per_atom": 84}, "notes_on_the_results": {"notes": ["By their coarse meshes of k-points, the list's energies can be several meV off.", "The magnetic order is undecided, since the lowest states are too close to rank with confidence. One of them has a net moment of 1.9 μB per formula unit, and the values are for another. Spins are parallel out to 4.25 Å, and opposed in 2/3 of the Co4–Co4 pairs at 5.63 Å and in 2/3 at 6.54 Å. That leaves out the Co atoms with smaller moments. The spins form (100) layers 2.3 to 4.9 Å apart, two up and two down.", "This is the lowest state found from nine collinear starts. The list's distances and energies, per magnetic atom, are from rougher runs with fewer k-points, on the structure relaxed from parallel spins. With the full k-points, and relaxed only where that promised a gain, this state lies 3.1 meV per magnetic atom below parallel spins. Relaxing this order promised next to no gain, so its structure is the one to which the parallel start relaxed. The list leaves out further states, from +16.1 up. The atoms that count as magnetic here are 1/4 of the Co."]}}